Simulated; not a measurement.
{"formula": "Ga2Ge2O7", "space_group": "C2/m", "property": "Bader charges", "method": {"name": "r²SCAN, with Bader's analysis of the density", "program": "our DFT code", "known_error": "In our tests on over 100 crystals, our DFT code's and VASP's mean charges of an element differed by 0.01 e in the median, and by about 0.3 e at most, in perchlorates, where our DFT code's match a calculation with all the electrons."}, "notes": ["Sites are numbered by element in the order of the structure's list, and are given only where an element's atoms differ by 0.05 e or more.", "A Bader charge is not an oxidation state: in a salt it's usually smaller, and in an alloy it also counts how the atoms share the space.", "Our own script averages the atoms' charges, and gives any maximum of the density on a bond between two like atoms of a non-metal or metalloid to those atoms.", "The remaining notes are on the crystal's structure and ground state.", "The gap in r²SCAN is typically 20 to 30% too narrow, by our tests."], "caution": "The crystal's structure or ground state is in some doubt; see the notes after the results.", "values": {"mean_charges_e": {"Ga": 2.04, "Ge": 2.56, "O": -1.31}, "charges_of_unlike_sites_e": {"O1": -1.37, "O2": -1.32, "O3": -1.3}, "mean_basin_volumes_Å3": {"Ga": 7.7, "Ge": 6.9, "O": 13.5}}, "structure": {"cell": {"a": 6.114, "b": 8.454, "c": 4.888, "beta": 101.78}, "sites": [["Ga", "4g", 0, 0.309, 0], ["Ge", "4i", 0.2488, 0, 0.3944], ["O", "2c", 0, 0, 0.5], ["O", "4i", 0.4291, 0, 0.7354], ["O", "8j", 0.2362, 0.1771, 0.2017]], "relaxed_in": "r²SCAN", "starting_structure": "a calculated one from the Open Quantum Materials Database"}, "ground_state": {"method": "r²SCAN", "program": "our DFT code", "energy_above_hull_meV_per_atom": 82, "magnetic_order": "none"}, "notes_on_the_results": {"notes": ["The remaining notes are on the crystal's structure and ground state.", "Another structure of this formula, one built by analogy in space group C2/c, lies 47 meV per atom below the crystal."]}, "run_times": {"this_property": ["Our DFT code, r²SCAN single point with Bader charges (11 atoms, 324 k-points): 26 s on 4 vCPUs (AMD EPYC)."]}}